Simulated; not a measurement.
{"formula": "Ca3Au2Sb2", "space_group": "C2/m", "property": "relaxed structure and formation energy", "method": {"name": "r²SCAN+rVV10", "program": "dft"}, "notes": ["A learned potential took the relaxation's first steps, and DFT finished it. No distortion of lower symmetry was looked for, except any that an order of spins or orbitals brings, so the crystal may be unstable against one.", "The values with spin–orbit coupling rest on a further run, with no atom moved. All the others leave it out.", "The hull is built from a list of measured and predicted phases of these elements, in the same method. Most of those were relaxed by a learned potential and then loosely by DFT, which in a few left the potential's cell as it was.", "In our tests the cohesive energies of 22 transition metals missed by 0.4 eV per atom on average, and a compound carries its elements' errors in proportion.", "The states at the Fermi level are averaged over about 0.1 eV.", "A label such as Ca1 counts that element's sites, in the structure's order.", "The formation energy is relative to fcc Ca, fcc Au and rhombohedral Sb.", "Our list of phases has no other structure of this formula, so none was compared."], "structure": {"cell": {"a": 11.222, "b": 4.519, "c": 7.604, "beta": 108.05}, "sites": [["Ca", "2a", 0, 0, 0], ["Ca", "4i", 0.1606, 0, 0.648], ["Au", "4i", 0.3219, 0, 0.0542], ["Sb", "4i", 0.4443, 0, 0.6727]], "relaxed_in": "r²SCAN+rVV10", "before_relaxation": {"source": "a calculated one from the Alexandria database", "space_group": "C2/m", "cell": {"a": 11.339, "b": 4.584, "c": 7.667, "beta": 107.89}, "sites": [["Ca", "2a", 0, 0, 0], ["Ca", "4i", 0.1607, 0, 0.6482], ["Au", "4i", 0.3226, 0, 0.0546], ["Sb", "4i", 0.444, 0, 0.6704]]}}, "values": {"formation_energy_eV_per_atom": -0.934, "energy_above_hull_meV_per_atom": 59, "cohesive_energy_eV_per_atom": 3.77, "band_gap_eV": 0.0, "states_at_fermi_level_per_eV_per_atom": 0.32, "unenhanced_sommerfeld_coefficient_mJ_per_K2_per_mol_of_atoms": 0.76, "density_g_per_cm3": 6.86, "volume_Å3_per_atom": 26.19, "magnetic_order": "none", "formation_energy_with_spin_orbit_eV_per_atom": -0.937, "band_gap_with_spin_orbit_eV": 0.0, "states_at_fermi_level_with_spin_orbit_per_eV_per_atom": 0.32, "dimensions_of_bonding": 3, "is_polar": false, "nearest_neighbours_Å": {"Au–Au": 2.75, "Au–Sb": 2.8, "Ca–Au": 3.06}, "neighbours": {"Ca1": "6 Au (4 at 3.13 and 2 at 3.51 Å), 4 Sb at 3.27 Å and 2 Ca at 3.66 Å", "Ca2": "3 Au (1 at 3.06 and 2 at 3.16 Å), 5 Sb (1 at 3.13, 2 at 3.26 and 2 at 3.36 Å) and 2 Ca at 3.61 and 3.66 Å", "Au": "2 Au at 2.75 Å, 2 Sb at 2.80 and 3.57 Å and 6 Ca at 3.06 to 3.51 Å", "Sb": "2 Au at 2.80 and 3.57 Å, 7 Ca at 3.13 to 3.36 Å and 1 Sb at 3.24 Å"}, "lowest_mixture_of_other_formulas": [{"formula": "CaAuSb", "space_group": "P6_3mc", "share_of_atoms": 0.429, "formation_energy_eV_per_atom": -0.91, "structure_is_from": "OQMD"}, {"formula": "Ca5AuSb3", "space_group": "Cmc2_1", "share_of_atoms": 0.429, "formation_energy_eV_per_atom": -1.164, "structure_is_from": "our own calculations"}, {"formula": "CaAu2", "space_group": "Imma", "share_of_atoms": 0.143, "formation_energy_eV_per_atom": -0.723, "structure_is_from": "the Materials Project"}], "energy_above_that_mixture_meV_per_atom": 59}, "notes_on_the_results": {"notes": ["No lower state came from starting with parallel or opposed spins."], "on_the_method": {"known_error": "On compounds with a large volume per atom in our tests, it missed measured formation enthalpies by 0.06 eV per atom and volumes by 1.7% on average. Its competing phases and elements may have used any of our builds. Put on one zero, their energies agreed within 0.13 meV per atom in nine of ten, but about one magnetic run in fifty ended in another state."}}, "run_times": {"relaxation_and_ground_state": ["The learned potential PET-MAD, first guess at the structure, which DFT may not use (7 atoms): 9 s on 4 vCPUs (AMD EPYC).", "r²SCAN+rVV10 single point, 4 runs (7 atoms): from 9 s (240 k-points, light settings) to 16 s (50 k-points, spin-polarised) on 4 vCPUs (AMD EPYC), summing to 46 s.", "r²SCAN+rVV10 single point, 8 runs: from 9 s (7 atoms, 192 k-points, spin-polarised, light settings) to 22 s (14 atoms, 120 k-points, spin-polarised, light settings) on 16 vCPUs (AMD EPYC), summing to 1.9 min.", "r²SCAN+rVV10 relaxation (7 atoms, 240 k-points, 6 steps): 9 s on 16 vCPUs (AMD EPYC).", "r²SCAN+rVV10 single point with band energies (7 atoms, 240 k-points, bands at 369 k-points): 11 s on 16 vCPUs (AMD EPYC).", "r²SCAN+rVV10 single point with density of states (7 atoms, 135 k-points, 1,080-point k-mesh for the density of states): 9 s on 16 vCPUs (AMD EPYC).", "r²SCAN+rVV10+SOC single point with density of states (7 atoms, 135 k-points, 1,080-point k-mesh for the density of states): 35 s on 16 vCPUs (AMD EPYC).", "Together these used 50 vCPU-minutes."]}}